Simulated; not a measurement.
{"formula": "La3Ir3Ga8", "space_group": "Immm", "property": "optical response and colour of a metal", "method": {"name": "r²SCAN", "program": "dft", "known_error": "In our tests on 21 metals, its reflectance near 633 nm missed the measured one by 4 percentage points in the median, but by 19 to 28 in copper, TiN and AuAl₂, and in an earlier test by 38 in VN."}, "notes": ["The spectrum is that of independent particles, without local fields or spin–orbit coupling. The free electrons' damping isn't calculated, but taken as 0.1 eV. The transitions between bands are smeared by 0.1 eV, and their lifetimes, which would smooth peaks and dips, are left out.", "A reflectance is a flat surface's at normal incidence, and the colour is that of its mirror reflection in daylight. They and ε are means over polarisations. The film is free-standing and has that mean ε, and the sunlight is AM1.5G. The sphere is far smaller than the wavelength, and a value for a range is a mean over photon energy.", "r²SCAN misplaces the f levels of La, so the transitions from or to them are unreliable.", "The lowest plasmon is taken as the first energy at which ε₁ rises through zero with an ε₂ under 2, or under 5 if that zero is sharp. The strongest peak of energy loss can lie far higher. Over 8 eV ε₁ often grazes zero, so the plasmon can be many eV wide, and another zero could have counted. Its energy hasn't been tested against measurement."], "values": {"unscreened_plasma_energy_of_free_electrons_eV": 2.89, "least_unscreened_plasma_energy_over_polarisations_eV": 2.05, "polarisation_of_plasmon_and_onset": "along b", "lowest_plasmon_eV": 13.65, "interband_onset_eV": null, "reflectance_percent": {"450 nm": 49, "550 nm": 55, "633 nm": 55, "650 nm": 55}, "permittivity_at_633_nm": {"ε1": 5.1, "ε2": 26}, "interband_ε2": {"0.5 eV": 39, "0.75 eV": 30, "1 eV": 27, "1.25 eV": 26, "1.5 eV": 27, "2 eV": 25, "3 eV": 18, "5 eV": 11}, "colour_CIELAB": {"L*": 79, "a*": 0, "b*": 5, "C*": 5}, "sunlight_absorbed_by_an_opaque_piece_percent": 45, "daylight_through_a_10_nm_film_percent": 20, "width_of_hyperbolic_range_eV": 0.0, "absorption_of_a_small_sphere_in_water_um2_per_um3": {"400 to 700 nm": 13, "700 to 1350 nm": 4.4}, "mean_interband_ε2_from_800_to_2500_nm": 29}, "structure": {"cell": {"a": 4.309, "b": 10.014, "c": 12.56}, "sites": [["La", "2a", 0, 0, 0], ["La", "4i", 0, 0, 0.3267], ["Ir", "2d", 0.5, 0, 0.5], ["Ir", "4h", 0, 0.2225, 0.5], ["Ga", "8l", 0, 0.284, 0.1192], ["Ga", "8l", 0, 0.3642, 0.3304]], "relaxed_in": "r²SCAN", "starting_structure": "a calculated one from the Alexandria database"}, "ground_state": {"method": "r²SCAN", "program": "dft", "energy_above_hull_meV_per_atom": 89, "magnetic_order": "none"}, "notes_on_the_results": {"notes": ["The free electrons' plasma energy is 2.89 eV (3.0 along a, 3.4 along b and 2.0 along c). The plasmon is given for light polarised along b, where the crystal conducts best. That polarisation's ε₁ first rises through zero at 1.04 eV, but with an ε₂ of 24 that is too damped to count as a plasmon. The lowest zero that is sharp, or has little loss, is the plasmon at 13.65 eV.", "For light polarised along b, the ε₂ of the transitions between bands is already over 1 at 0.3 eV, the lowest energy that is looked at, so no onset is given. A clear window, in which it stays under 1 just above the plasmon, is looked for only where the plasmon lies under 5 eV.", "At 633 nm, depending on the polarisation, it reflects 56% along a, 57% along b and 52% along c, a contrast of 4 points by the unrounded values.", "The absorption of a small sphere of it in water has no strong, clear peak between 0.5 and 5 eV, but rises to 48 μm² per μm³ by 5 eV. The sphere's plasmon needs ε₁ near −3.5 and a small ε₂.", "From 1.96 eV to 2.73 eV, ε₁ is negative for one polarisation and positive for another, and that is the widest of several such stretches. But to count as hyperbolic it has to be larger in size than ε₂ in both, and no such range is 0.05 eV wide. Within that stretch it comes nearest at 2.12 eV, where ε is 0.92 + 27i along a, −3.3 + 20i along b and 9.3 + 27i along c."]}, "run_times": {"this_property": ["r²SCAN single point with independent-particle optics (14 atoms, 288 k-points, 144-point k-mesh for the optics, 226 bands, k·p interpolation between the k-points): 60 s on 16 vCPUs (AMD EPYC)."]}}